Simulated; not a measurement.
{"formula": "Ba2AlTaO6", "space_group": "R-3m", "property": "lattice thermal conductivity", "of": {"temperature_K": 600}, "method": {"name": "the phonons' Boltzmann equation with three-phonon, four-phonon and isotope scattering, and wave-like tunnelling between branches, on forces from r²SCAN", "program": "The DFT code, phono3py 4.13 and FourPhonon 1.3, with our own scripts for the force constants", "known_error": "In our test of r²SCAN near 300 K on 7 crystals with such strongly damped phonons, it was typically a factor of 1.4 from the measured value, and mostly too low."}, "notes": ["The crystal is taken as perfectly ordered, and any mixing of its elements on one kind of site, as in a solid solution, would usually lower the conductivity, and greatly if their masses differ widely.", "The conductivity is a mean over directions, for the perfect lattice as it is at 0 K, whether or not that survives to this temperature.", "The force constants were fitted to the forces in 70 randomly displaced supercells, with Born charges found by perturbation theory with r²SCAN.", "The strongest bonds set the cubic forces' share, which says little of a loosely held atom.", "The carriers' medians are weighted by the heat that each mode carries, and that of the free path needn't be the product of the other two. These medians follow whichever modes still carry the heat, so more scattering can raise them.", "Branches are counted from the lowest at each wavevector.", "The phonons' mesh has 441 wavevectors, and a listed mode's share of the heat is that of all its equivalent wavevectors together. The modes nearest Γ also stand for the longer waves that the mesh misses, so their shares, and those of the lowest frequencies, depend on the mesh.", "Tunnelling between branches is in the conductivity, and is left out of the shares of the heat and of the medians.", "An element's sites are numbered in the order in which the structure lists them.", "Wavevectors q are in the reciprocal axes of the conventional cell.", "The values leave out spin–orbit coupling.", "The remaining notes are on the crystal's structure and ground state.", "In a wide-gap oxide of Ti, V, Nb, Ta, Mo or W, the gap in r²SCAN is typically 0 to 15% below the measured edge of absorption, by our tests."], "caution": "Some of these results are doubtful; see the notes after them.", "values": {"conductivity_W_per_m_K": 2.7, "conductivity_by_axis_W_per_m_K": {"a": 2.5, "b": 2.5, "c": 3.1}, "isotopically_pure_conductivity_W_per_m_K": 2.7, "conductivity_in_100_nm_grains_W_per_m_K": 2.3, "conductivity_by_axis_within_one_100_nm_grain_W_per_m_K": {"a": 2.2, "b": 2.2, "c": 2.5}, "frequency_below_which_heat_is_carried_in_100_nm_grains_cm-1": {"50%": 65, "90%": 312}, "percent_of_heat_by_the_lowest_three_branches_in_100_nm_grains": 58, "lattice_thermal_diffusivity_mm2_per_s": 0.95, "isochoric_heat_capacity_MJ_per_m3_K": 2.87, "heat_carriers": {"median_free_path_nm": 17, "median_speed_km_per_s": 2.7, "median_lifetime_ps": 6.0, "percent_of_heat_capacity_that_carries_half_the_heat": 0.61}, "frequency_below_which_heat_is_carried_cm-1": {"50%": 58, "90%": 263}, "percent_of_heat_by_frequency_cm-1": {"0 to 50": 32, "50 to 100": 40, "100 to 150": 10, "150 to 200": 5, "200 to 250": 3, "250 to 300": 2, "300 to 350": 3, "350 to 400": 2, "over 400": 4}, "percent_of_heat_by_branch": {"1": 18, "2": 25, "3": 23, "4": 1, "5": 2, "6": 2, "7 to 60": 29}, "modes_that_carry_the_most_heat": [{"branch": 3, "at": "q = (1/7, 0, 0)", "equivalent_wavevectors": 6, "frequency_cm-1": 54, "speed_km_per_s": 5.3, "lifetime_ps": 8.2, "percent_of_heat": 5.2}, {"branch": 3, "at": "q = (0, 0, 1/3)", "equivalent_wavevectors": 2, "frequency_cm-1": 26, "speed_km_per_s": 6.6, "lifetime_ps": 45, "percent_of_heat": 4.7}, {"branch": 3, "at": "q = (1/7, 0, 1/3)", "equivalent_wavevectors": 6, "frequency_cm-1": 58, "speed_km_per_s": 5.3, "lifetime_ps": 8.0, "percent_of_heat": 4.2}, {"branch": 2, "at": "q = (0, 1/7, 1/3)", "equivalent_wavevectors": 6, "frequency_cm-1": 34, "speed_km_per_s": 3.6, "lifetime_ps": 15, "percent_of_heat": 3.8}, {"branch": 3, "at": "q = (0, 1/7, 1/3)", "equivalent_wavevectors": 6, "frequency_cm-1": 56, "speed_km_per_s": 5.1, "lifetime_ps": 6.3, "percent_of_heat": 3.1}, {"branch": 2, "at": "q = (1/7, 0, 0)", "equivalent_wavevectors": 6, "frequency_cm-1": 30, "speed_km_per_s": 3.0, "lifetime_ps": 14, "percent_of_heat": 2.9}, {"branch": 2, "at": "q = (1/7, 0, 1/3)", "equivalent_wavevectors": 6, "frequency_cm-1": 33, "speed_km_per_s": 3.5, "lifetime_ps": 12, "percent_of_heat": 2.8}, {"branch": 1, "at": "q = (0, 1/7, 1/3)", "equivalent_wavevectors": 6, "frequency_cm-1": 33, "speed_km_per_s": 3.0, "lifetime_ps": 14, "percent_of_heat": 2.5}], "heat_capacity_weighted_anharmonic_linewidth_percent_of_frequency": 4.4, "cubic_forces_at_classical_thermal_displacements_percent_of_harmonic": 20, "four_phonon_percent_of_heat_carrying_phonons_scattering": 9, "tunnelling_percent_of_conductivity": 23}, "structure": {"cell": {"a": 5.757, "c": 28.121}, "sites": [["Ba", "6c", 0, 0, 0.1324], ["Ba", "6c", 0, 0, 0.2824], ["Al", "3a", 0, 0, 0], ["Al", "3b", 0, 0, 0.5], ["Ta", "6c", 0, 0, 0.4065], ["O", "18h", 0.1484, 0.8516, 0.4567], ["O", "18h", 0.1632, 0.8368, 0.0388]], "relaxed_in": "r²SCAN", "starting_structure": "a calculated one from the Alexandria database"}, "ground_state": {"method": "r²SCAN", "program": "dft", "energy_above_hull_meV_per_atom": 28, "magnetic_order": "none"}, "notes_on_the_results": {"notes": ["The conductivity would be 8% higher without four-phonon scattering, and unchanged in the relaxation-time approximation.", "Our own correction for the longest sound waves, which phono3py's mesh samples poorly, gives 8% of the conductivity.", "The grains' walls are taken to scatter every phonon. The conductivity in grains includes 0.64 W/(m K) of tunnelling, which was calculated again with the walls' scattering added to the modes' widths. The values by axis within one grain include tunnelling.", "Tunnelling isn't calculated again for the mean values without four-phonon scattering and with one isotope of each element, but is held at 0.64 W/(m K).", "By the fitted force constants, the lowest optical mode at Γ is 72 cm⁻¹, moving the atoms mostly perpendicular to c, with 47% of its kinetic energy on Ba (40% on Ba2), 36% on Ta and 17% on O (14% on O2); and the lowest mode of the waves that double the cell, at q = (0, 0, 3/2), is 46 cm⁻¹, moving the atoms mostly perpendicular to c, with 40% of its kinetic energy on Ba (36% on Ba2), 40% on Ta and 16% on O (13% on O2). A mode can be low because its atoms are heavy, so these shares needn't show which atom is held most loosely.", "At 600 K its phonons are strongly damped. Heat then also shifts their frequencies, which is left out, and can change the value by a third or more.", "A separate calculation of its harmonic spectrum, by frozen waves, found no imaginary mode at its own wavevectors.", "The remaining notes are on the crystal's structure and ground state.", "Another structure of this formula, one from Alexandria in space group Fm-3m, lies 28 meV per atom below the crystal."]}, "run_times": {"this_property": ["Drawing of randomly displaced supercells: 3 s on 4 vCPUs (AMD EPYC).", "r²SCAN single point, 74 runs: from 8 s (80 atoms, 3 k-points) to 61 s (100 atoms, 2×2×2 k-mesh) on 16 vCPUs, summing to 25 min.", "r²SCAN DFPT permittivity and Born charges with their ground state (20 atoms, 32 k-points, further k-points of its own for the field's response): 17 s on 16 vCPUs (Intel Xeon).", "phono3py and FourPhonon, phonon Boltzmann transport with three-phonon scattering and randomly sampled four-phonon processes, after a fit of force constants to given forces (20 atoms, 441 three-phonon q-points): 4.9 min on 16 vCPUs (AMD EPYC).", "Together these used 8.1 vCPU-hours."]}}